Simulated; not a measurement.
{"material": "perovskite BaTiO₃ with 2 Ca for Ba and 2 Zr for Ti in 8 formula units, with its cations in a quasi-random order, stress-free", "wanted": "its permittivity, soft modes and gap, as a capacitor's dielectric", "series": ["perovskite ATiO₃ with 2 Ca for A and 2 Zr for Ti in 8 formula units, with its cations in a quasi-random order, stress-free: A changes", "perovskite BaTiO₃ with 2 M for Ba and 2 Zr for Ti in 8 formula units, with its cations in a quasi-random order, stress-free: M changes", "perovskite BaTiO₃ with n times 1 Ca for Ba and 1 Zr for Ti, with its cations in a quasi-random order, stress-free: the share changes", "perovskite BaTiO₃ with 2 Ca for Ba and 2 M for Ti in 8 formula units, with its cations in a quasi-random order, stress-free: M changes", "perovskite BaTiO₃ with 2 Ca for Ba in 8 formula units, made neutral, with its cations in a quasi-random order, stress-free: what makes it neutral changes"], "method": "Plane-wave PAW DFT in VASP 6.6.1 (a patched build, r10), at 0 K and without spin, in a neutral periodic cell, Ba₆Ca₂Ti₆Zr₂O₂₄. It has a cutoff of 600 eV, mostly the GW potentials, a correction for Pulay stress, and 8 k-points, moved a quarter of a step off Γ. Its cations' order is the one in that cell whose pair correlations are nearest to a random alloy's. The learned potential PET-MAD searched for distortions from 34 shaken starts, and PBEsol relaxed its lowest 3 minima and went on from the lowest. As the cell repeats, its added Ca and Zr atoms form endless rows of sites under 4 Å apart. Each functional relaxed the atoms and the lattice itself, and went on downhill wherever a vibration at Γ was unstable, alone or with a strain, whose stiffness was taken from the learned potential. So only distortions with this cell's period were tried. Force constants are by central differences: along all 117 directions in PBEsol, and along the soft and polar ones (20 in r²SCAN+rVV10 and 27 in the LDA) in the others, with PBEsol's between the rest. Optical permittivities and Born charges are by perturbation theory, which VASP doesn't have for meta-GGAs. So each permittivity that is labelled r²SCAN+rVV10 has that functional's structure and forces, but PBEsol's optical part and Born charges on that structure. For fields of 1 MV/cm, the atoms are relaxed at fixed strain under the field's forces on their zero-field Born charges, with the symmetry that the field leaves. Gaps are on a finer mesh through Γ. A hybrid's is for the r²SCAN+rVV10 structure, as PBEsol's gap there plus the hybrid's change from it on a coarse mesh. The dielectric-dependent hybrid is PBE0 with its share of exact exchange set to 1 over PBEsol's mean optical permittivity there.", "definitions": "Permittivities are relative and at fixed strain, for one domain with classical ions at 0 K, and have no part from moving walls, hopping defects or carriers. a, b and c are the conventional axes of the ideal perovskite structure, as this cell deforms them. Where it shears them, values along a, b and c are along the three perpendicular directions that lie nearest to them. A mean is a third of the trace. A numerical range is for every force constant being 0.1 eV/Å² stiffer or softer, and a permittivity is given as over a value where a direction that carries a dipole is too flat to resolve. The permittivity between two fields is the change in electric displacement over the change in field, each applied to the relaxed cell. An axis's soft mode is the lowest transverse vibration that gives at least a tenth of the ions' permittivity along it, or else the one that gives most. Where several give about a tenth, a slight change in the forces can change which that is. A negative frequency is an imaginary one. A polar distortion is one that allows a polarisation which the ions on their ideal sites wouldn't, and may be only a dopant's off-centring. Shifts are from the nearest ideal sites, less the anions' mean shift. Their polarisation has no part from the electrons, and includes that of the atoms that move around a dopant or vacancy, which isn't ferroelectricity. Space groups hold within 0.012 Å, and coordinations are Hoppe's effective ones. A cell's framework is the bonds of the cations on Ti's sites, up to 1.3 times each one's mean length. The cell counts as its phase while it keeps most of the ideal framework's bonds, gains few others, and keeps roughly its shape, so it may be tilted, distorted, or rebuilt around a dopant.", "known_errors": ["Against measurements, where the first method is judged by marks that were set beforehand. In these checks alone, a cell with any polar distortion counts as having a 1/ε of 0, since none of the measured crystals is ferroelectric.", "1/ε of titanates and KTaO₃ at room temperature, in r²SCAN+rVV10, PBEsol and the LDA: 5 values are off by a mean 46%, 61% and 32%, or with signs −43%, −61% and −12% (mark 20%). That misses. Scored again afterwards, with each polar cell's own permittivity: 5 values are off by a mean 36%, 42% and 32%, or with signs −33%, −41% and −12%.", "1/ε of rutile, titanates and BaZrO₃ under 50 K, in r²SCAN+rVV10, PBEsol and the LDA: 6 values are off by a mean 32%, 49% and 31%, or with signs −27%, −49% and −2.7% (mark 20%). That misses.", "1/ε between undoped oxides or their axes, in r²SCAN+rVV10, PBEsol and the LDA: 20 changes are off by 23%, 24% and 26% of their mean size (mark 50%); the sign is right in 20, 20 and 20 of 20 (mark 80%). That passes. Scored again afterwards, with each polar cell's own permittivity: 20 changes are off by 24%, 26% and 26% of their mean size; the sign is right in 20, 19 and 20 of 20.", "1/ε with doping or alloying, in rutile, perovskites and MgO, where Al in rutile has only a sign, in r²SCAN+rVV10, PBEsol and the LDA: 7 changes are off by 132%, 122% and 136% of their mean size (mark 50%); the sign is right in 8, 5 and 7 of 10 (mark 80%). That misses. Scored again afterwards, with each polar cell's own permittivity: 7 changes are off by 62%, 72% and 63% of their mean size; the sign is right in 8, 6 and 7 of 10.", "Whether a crystal, alloy or strained film is ferroelectric when cold, in r²SCAN+rVV10, PBEsol and the LDA: it's right in 17, 15 and 17 of 19 (mark 80%). That passes.", "SrTiO₃'s permittivity between ±1 MV/cm at room temperature, from a fit that is probably extrapolated, and which of two directions in rutile a field lowers more, in r²SCAN+rVV10, PBEsol and the LDA: 1 value is off by 39%, 54% and 17%, or with signs 39%, 54% and 17% (mark 30%); the sign is right in 1, 1 and 1 of 1 (mark 100%). That misses.", "Undoped oxides' soft modes at room temperature, in r²SCAN+rVV10, PBEsol and the LDA: 11 values are off by a mean 17%, 27% and 15%, or with signs −14%, −27% and −9% (mark 15%). That misses.", "Undoped oxides' lattice constants at room temperature, in r²SCAN+rVV10, PBEsol and the LDA: 12 values are off by a mean 0.2%, 0.3% and 1.2%, or with signs −0.2%, −0.3% and −1.2% (mark 0.5%). That passes.", "Undoped oxides' optical permittivity, which for the first method is PBEsol's on its structure, in r²SCAN+rVV10, PBEsol and the LDA: 7 values are off by a mean 15%, 16% and 15%, or with signs 15%, 16% and 15% (mark 10%). That misses.", "Undoped oxides' gaps, mostly optical ones, in HSE06, the dielectric-dependent hybrid, r²SCAN+rVV10, PBEsol and the LDA: 18 values are off by a mean 8%, 6%, 29%, 42% and 40%, or with signs −2.6%, 3.0%, −29%, −42% and −40% (mark 10%); 11 changes are off by 38%, 20%, 38%, 48% and 43% of their mean size (mark 50%); the sign is right in 10, 11, 10, 9 and 10 of 11 (mark 80%). That passes.", "A ferroelectric cell's permittivity is that of one frozen domain. So a dopant or strain that makes it more polar can lower it here, and yet raise it at room temperature, by bringing the Curie point nearer. No such permittivity has a check against measurements.", "A finer k-mesh moved a soft mode's force constant by up to 0.1 eV/Å² in rutile, anatase and SrTiO₃, which is about 3% of a permittivity of 100, and 30% of one of 1,000. Equivalent axes can differ by as much. Four cases were repeated whole on finer meshes, which moved their gaps by under 1%.", "In the first 63 repeats in Quantum ESPRESSO, with other potentials, PBEsol's 1/ε differed by a median 3%. Soft crystals differed more: KTaO₃'s permittivity was about 330 here and 2,500 there, and BaO's 109 and 75.", "A doped cell is one arrangement, and not an average over them. So the arrangement, and the cell's shape, can decide the sign of a change, and of a trend with the share.", "The learned potential slightly favours polar forms. Of the first 135 cells that were searched again from another seed, two ended lower, by 1 and 4 meV per formula unit. "], "doubts": ["Some of these results are doubtful; see the notes after them."], "static_permittivity_along_a_b_c": {"r²SCAN+rVV10": [26.4, 58.5, 58.5], "PBEsol": [26.4, 64.9, 64.9], "LDA": [27.0, 171, 171]}, "mean_static_permittivity": {"r²SCAN+rVV10": 47.8, "PBEsol": 52.0, "LDA": 123}, "principal_static_permittivities": {"r²SCAN+rVV10": [23.4, 59.2, 60.8], "PBEsol": [23.7, 64.3, 68.1], "LDA": [25.2, 167, 176]}, "optical_permittivity_along_a_b_c": {"PBEsol on the r²SCAN+rVV10 structure": [5.15, 5.55, 5.55], "PBEsol": [5.13, 5.55, 5.55], "LDA": [5.27, 5.73, 5.73]}, "along c (the most polarisable axis in PBEsol)": {"static_permittivity's_numerical_range": {"r²SCAN+rVV10": [56.5, 60.7], "PBEsol": [62.5, 67.5], "LDA": [150, 206]}, "permittivity_between_fields_of_±1_MV_per_cm": {"r²SCAN+rVV10": 148, "PBEsol": 143, "LDA": 138}, "polarisation_gained_in_each_field_uC_per_cm2": {"r²SCAN+rVV10": [4.53, 21.49], "PBEsol": [4.87, 20.29], "LDA": [7.32, 16.93]}, "energy_stored_in_each_field_J_per_cm3": {"r²SCAN+rVV10": [2.18, 12.97], "PBEsol": [2.32, 11.0], "LDA": [3.14, 4.71]}}, "soft_mode_along_a_b_c_per_cm": {"r²SCAN+rVV10": [110, 110, 110], "PBEsol": [144, 137, 137], "LDA": [171, 55, 55]}, "its_share_of_the_ions'_permittivity": {"r²SCAN+rVV10": [0.1, 0.1, 0.1], "PBEsol": [0.13, 0.12, 0.12], "LDA": [0.15, 0.16, 0.16]}, "the_cell's_lowest_and_highest_optical_vibration_per_cm": {"PBEsol": [-16, 821]}, "gap_eV": {"r²SCAN+rVV10": 2.83, "PBEsol": 2.39, "LDA": 2.27, "HSE06": 3.96, "dielectric-dependent hybrid": 4.1}, "dielectric-dependent_hybrid's_share_of_exact_exchange": 0.185, "space_group": {"r²SCAN+rVV10": "Cm, with a polar distortion", "PBEsol": "Cm, with a polar distortion", "LDA": "Cm, with a polar distortion"}, "a_b_c_A": {"r²SCAN+rVV10": [4.123, 3.992, 3.992], "PBEsol": [4.123, 3.979, 3.979], "LDA": [4.055, 3.945, 3.945]}, "angles_deg": {"r²SCAN+rVV10": [90.2, 90.4, 89.6], "PBEsol": [90.2, 90.4, 89.6], "LDA": [90.1, 90.2, 89.8]}, "volume_per_formula_unit_A3": {"r²SCAN+rVV10": 65.72, "PBEsol": 65.29, "LDA": 63.12}, "mean_polar_shift_of_Ti_along_a_b_c_A": {"r²SCAN+rVV10": [-0.222, -0.057, 0.057], "PBEsol": [-0.233, -0.054, 0.054], "LDA": [-0.207, -0.02, 0.02]}, "polarisation_of_the_ions'_shifts_by_formal_charges_uC_per_cm2": {"r²SCAN+rVV10": 30.7, "PBEsol": 33.1, "LDA": 29.4}, "mean_angle_at_the_anions_that_join_octahedra_deg": {"r²SCAN+rVV10": 171.3, "PBEsol": 170.8, "LDA": 169.7}, "saddles_that_it_left": {"LDA": ["Cm, with a vibration of 43i per cm, for a gain of 2.93 meV per formula unit"]}, "what_explains_them_in_r²SCAN+rVV10": {"by_element": {"Ca": {"mean_bond_A": 2.561, "shortest_bond_A": 2.398, "coordination": 7.1, "largest_shift_A": 0.54, "mean_PBEsol_born_charge_along_a_b_c_e": [2.54, 2.57, 2.57]}, "Ba": {"mean_bond_A": 2.86, "shortest_bond_A": 2.78, "coordination": 11.7, "largest_shift_A": 0.14, "mean_PBEsol_born_charge_along_a_b_c_e": [2.84, 2.73, 2.73]}, "Ti": {"mean_bond_A": 1.923, "shortest_bond_A": 1.807, "coordination": 4.8, "largest_shift_A": 0.26, "mean_PBEsol_born_charge_along_a_b_c_e": [5.09, 6.14, 6.14]}, "Zr": {"mean_bond_A": 2.074, "shortest_bond_A": 2.026, "coordination": 6.0, "largest_shift_A": 0.09, "mean_PBEsol_born_charge_along_a_b_c_e": [6.16, 6.61, 6.61]}, "O": {"largest_shift_A": 0.12, "mean_PBEsol_born_charge_along_a_b_c_e": [-2.71, -2.98, -2.98]}}, "framework's_bonds": {"ideal": 48, "lost": 0, "new": 0}, "valence_edge": {"over_the_mean_potential_at_the_oxygen_cores_eV": 122.09, "elements'_shares": {"O": 0.99}}, "conduction_edge": {"over_the_mean_potential_at_the_oxygen_cores_eV": 124.92, "elements'_shares": {"Ti": 0.83, "Zr": 0.09, "O": 0.05}}}, "changes": {"from": "perovskite BaTiO₃, stress-free", "1000 over the mean static permittivity": {"r²SCAN+rVV10": 0.4, "PBEsol": 1.3, "LDA": -3.1, "methods_agree_on_the_sign": "no"}, "the permittivity between fields of ±1 MV/cm along the most polarisable axis": {"r²SCAN+rVV10": 94.6, "PBEsol": 76.6, "LDA": -121.0, "methods_agree_on_the_sign": "no"}, "the gap, in eV": {"r²SCAN+rVV10": 0.08, "PBEsol": 0.07, "LDA": 0.14, "HSE06": 0.09, "dielectric-dependent hybrid": 0.22, "methods_agree_on_the_sign": "yes"}}, "r²SCAN+rVV10_structure": {"cell_A": [[8.247, 0.025, -0.025], [0.025, 7.985, -0.012], [-0.025, -0.012, 7.985]], "fractional_positions": {"Ca": "0.9483 0.9863 0.0137; 0.4483 0.9863 0.0137", "Ba": "0.9953 0.9939 0.4983; 0.9953 0.5017 0.0061; 0.9944 0.5036 0.4964; 0.4953 0.9939 0.4983; 0.4953 0.5017 0.0061; 0.4944 0.5036 0.4964", "Ti": "0.2328 0.2366 0.2465; 0.2331 0.7462 0.2538; 0.2328 0.7535 0.7634; 0.7328 0.2366 0.2465; 0.7331 0.7462 0.2538; 0.7328 0.7535 0.7634", "Zr": "0.2504 0.2481 0.7519; 0.7504 0.2481 0.7519", "O": "0.2676 0.2464 0.0092; 0.0137 0.2419 0.2433; 0.2612 0.0005 0.2420; 0.2570 0.2506 0.4877; 0.0047 0.2496 0.7504; 0.2676 0.9908 0.7536; 0.2612 0.7580 0.9995; 0.0108 0.7608 0.2392; 0.2515 0.5079 0.2457; 0.2515 0.7543 0.4921; 0.0137 0.7567 0.7581; 0.2570 0.5123 0.7494; 0.7676 0.2464 0.0092; 0.5137 0.2419 0.2433; 0.7612 0.0005 0.2420; 0.7570 0.2506 0.4877; 0.5047 0.2496 0.7504; 0.7676 0.9908 0.7536; 0.7612 0.7580 0.9995; 0.5108 0.7608 0.2392; 0.7515 0.5079 0.2457; 0.7515 0.7543 0.4921; 0.5137 0.7567 0.7581; 0.7570 0.5123 0.7494"}}, "notes_on_the_results": {"doubts": ["The functionals differ more than twofold on the static permittivity along c (the most polarisable axis in PBEsol).", "In the LDA a field of 1 MV/cm seems to switch the cell to another polarisation or form, which may even lie slightly lower, so the permittivity between the fields includes that jump, and may not be reversible.", "In r²SCAN+rVV10 and PBEsol a field of 1 MV/cm polarises it over 50% more than its static permittivity would, so it's probably driven into or near another form, and may not come back.", "In r²SCAN+rVV10, PBEsol and the LDA the cell is polar, so its permittivity may be a frozen ferroelectric's, and far from that at room temperature.", "In r²SCAN+rVV10 and PBEsol a vibration is so flat that the space group, and the directions of any tilts or polarisation, aren't settled."]}, "run_times": ["a search with the learned potential PET-MAD, 3 runs (20 to 40 atoms): 64 to 234 s each on 16 vCPUs (AMD EPYC).", "PBEsol relaxation in VASP, 4 runs (40 atoms): 337 to 748 s each on 32 vCPUs (AMD EPYC).", "PBEsol forces on displaced atoms in VASP, 4 runs (40 atoms): 1,589 to 3,836 s each on 32 vCPUs (AMD EPYC).", "r²SCAN+rVV10 relaxation in VASP, 2 runs (40 atoms): 935 to 1,621 s each on 32 vCPUs (AMD EPYC).", "PBEsol permittivity and Born charges by perturbation theory in VASP, 2 runs (40 atoms): 1,547 to 3,060 s each on 32 vCPUs (AMD EPYC).", "r²SCAN+rVV10 forces on displaced atoms in VASP, 5 runs (40 atoms): 904 to 1,361 s each on 32 vCPUs (AMD EPYC, Intel Xeon).", "r²SCAN+rVV10 relaxation under constant forces in VASP, 5 runs (40 atoms): 1,406 to 2,686 s each on 32 vCPUs (AMD EPYC, Intel Xeon).", "r²SCAN+rVV10 levels on a fine mesh in VASP (40 atoms): 730 s on 32 vCPUs (Intel Xeon).", "PBEsol relaxation under constant forces in VASP, 3 runs (40 atoms): 321 to 1,254 s each on 32 vCPUs (AMD EPYC).", "PBEsol levels on a fine mesh in VASP, 2 runs (40 atoms): 413 to 499 s each on 32 vCPUs (AMD EPYC, Intel Xeon).", "LDA relaxation in VASP, 3 runs (40 atoms): 202 to 1,205 s each on 32 vCPUs (AMD EPYC, Intel Xeon).", "LDA forces on displaced atoms in VASP, 7 runs (40 atoms): 184 to 1,448 s each on 32 vCPUs (AMD EPYC, Intel Xeon).", "LDA permittivity and Born charges by perturbation theory in VASP (40 atoms): 1,676 s on 32 vCPUs (AMD EPYC).", "LDA relaxation under constant forces in VASP, 2 runs (40 atoms): 545 to 921 s each on 32 vCPUs (AMD EPYC, Intel Xeon).", "LDA levels on a fine mesh in VASP (40 atoms): 552 s on 32 vCPUs (AMD EPYC).", "HSE06 single point in VASP, 3 runs (20 to 40 atoms): 410 to 918 s each on 32 vCPUs (AMD EPYC).", "dielectric-dependent hybrid single point in VASP (40 atoms): 883 s on 32 vCPUs (Intel Xeon).", "PBEsol relaxation in VASP, 6 runs (20 atoms): 86 to 265 s each on 16 vCPUs (AMD EPYC, Intel Xeon).", "PBEsol forces on displaced atoms in VASP, 4 runs (20 atoms): 560 to 845 s each on 16 vCPUs (AMD EPYC).", "r²SCAN+rVV10 relaxation in VASP, 2 runs (20 atoms): 628 to 686 s each on 16 vCPUs (AMD EPYC).", "PBEsol permittivity and Born charges by perturbation theory in VASP, 2 runs (20 atoms): 764 to 1,120 s each on 16 vCPUs (AMD EPYC, Intel Xeon).", "r²SCAN+rVV10 forces on displaced atoms in VASP, 4 runs (20 atoms): 710 to 871 s each on 16 vCPUs (AMD EPYC).", "LDA relaxation in VASP, 2 runs (20 atoms): 154 to 174 s each on 16 vCPUs (AMD EPYC, Intel Xeon).", "LDA forces on displaced atoms in VASP, 2 runs (20 atoms): 442 to 547 s each on 16 vCPUs (AMD EPYC).", "PBEsol levels on a fine mesh in VASP, 2 runs (20 atoms): 126 to 291 s each on 16 vCPUs (AMD EPYC)."]}